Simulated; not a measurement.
{"material": "amorphous SiO₂/largely crystalline HfO₂ with an oxide layer of 75% Ac and 25% Pm", "family": "dipole layers between amorphous silica and largely crystalline hafnia", "design": {"dopant": "Ac", "codopant": "Pm", "share": 25}, "added_cations_1e14_per_cm2": {"Ac": 5.44, "Pm": 1.81}, "method": "Learned potentials made this structure. NEP89 quenched the two films, and PET-MAD relaxed them, and then, with every mass set to 25 u, melted the middle of the stack at 5000 K, held it at 3200 K for 4.5 ps, cooled it to 1400 K in 9 ps and then to 100 K, and relaxed it. r²SCAN in our DFT code at 500 eV (PAW, Γ point, dipole correction) then relaxed it for up to 12 steps, towards 0.12 eV/Å. Atoms tagged 0 stayed where the potentials put them, and those tagged 2 moved as one body. The undoped stacks' and crystalline oxides' values were calculated beforehand in our DFT code, with the same PAW files. A threshold shift is the vacuum step of a blank, which is the same stack with a layer of HfO₂, less this stack's. The learned potential is poor for open 4f shells, so it melted La in place of Pm, and only the DFT relaxation tells the two apart. There Pm is trivalent, with its 4f electrons held in the core, so their levels are left out of the gap.", "check_against_measurements": "This method missed its check: for six elements, differences between mean shifts were 0.32 V off, where 0.25 was allowed and predicting no change gives 0.44. That supports a large change's direction, and not its size. The other quantities are unchecked. No measured shift was compared for Ac. No measured shift was compared for Pm.", "limits": "There is no silicon channel, gate metal or fixed charge, and the layer was put at the interface by hand. The potentials have no explicit long-range electrostatics. PET-MAD's energies favour large dipoles more than r²SCAN's do, so it probably exaggerates differences between layers. The slab's free faces can set its gap. The melt's height is fixed by an assumed volume for each oxide, which the added thickness mostly repeats.", "note": "This is one small glass. Its step scatters from glass to glass by 0.6 to 1.2 V, depending on the layer, so only the mean of many is a prediction. A state's shares are as our DFT code divides it among the atoms, and another division would give other shares.", "caution": "Some of these results are doubtful; see the notes after them.", "zero_of_the_shifts": "The blank only adds HfO₂ to HfO₂, which should shift nothing, yet its vacuum step lies 0.26 ± 0.05 V from that of the stack with no layer, for an unknown cause. So the zero of these shifts is unsure by about that much, and those from the blank were mostly more negative than the measured ones.", "threshold_shift_of_all_cells_V": {"mean": -0.536, "standard_error": 0.059, "cells": 127, "mean_from_the_stack_with_no_layer": -0.267}, "r2SCAN": {"vacuum_step_hafnia_less_silica_eV": -1.682, "slab_gap_eV": 3.932, "highest_filled_state_shares": {"O": 0.92, "Si": 0.01, "Hf": 0.02, "Ac": 0.05, "Pm": 0.01}, "lowest_empty_state_shares": {"O": 0.47, "Si": 0.0, "Hf": 0.53, "Ac": 0.0, "Pm": 0.0}, "threshold_shift_V": -0.095, "largest_force_left_eV_per_angstrom": 0.056, "dopants": {"Ac": {"effective_coordination_number": 5.71, "oxygen_bond_angstrom": 2.542, "share_of_its_oxygens_on_Si": 0.38, "share_of_its_oxygens_on_Hf": 0.62}, "Pm": {"effective_coordination_number": 6.35, "oxygen_bond_angstrom": 2.404, "share_of_its_oxygens_on_Si": 0.33, "share_of_its_oxygens_on_Hf": 0.58}}, "Si_O_Si_bridges": 43, "oxygens_on_one_Si": 10, "O_O_bonds": 0}, "structure_from_the_learned_potentials": {"cell_angstrom": [10.5, 10.5, 30.0], "elements": "O O Si O Si Si Si O O O O Si O O O O O O O Si O Si O Si O Si Si O O Si O Si O O O O O Si O O Si O Si Si O O Si O O O O Si Si O O O Si O Si O O O O O O O O Si O Si Si O O O O O Hf O O Hf Hf Hf O O Hf O O O O O Hf O O Hf Hf Hf Hf O O O O O Hf O Hf O O O Hf O O O O O O O Hf Hf Hf Hf Hf O Hf Hf O O O O O O Hf O O Hf O O O Hf O O Hf O O O Ac Pm O O Pm O O O O Ac O O Ac O O Ac O O Ac Ac", "tags": "10101110010010010110101010010010010000111011101000000100111001110110001011212111111121122221121212111121122121122222111111212111111121111221111111111111111111111111", "positions_angstrom": [[3.704, 1.434, 10.083], [4.858, 1.587, 7.694], [4.923, 6.796, 9.545], [4.294, 5.002, 6.772], [1.025, 4.2, 11.587], [3.253, 1.761, 11.602], [3.074, 6.384, 11.788], [9.667, 4.363, 6.177], [8.791, 8.791, 8.32], [2.107, 2.938, 11.571], [9.619, 6.216, 7.84], [8.195, 3.984, 6.797], [4.228, 5.927, 10.722], [8.882, 0.385, 5.225], [7.023, 5.058, 6.441], [10.422, 4.019, 10.363], [2.601, 3.229, 5.961], [2.949, 0.227, 12.129], [8.323, 2.685, 10.865], [2.325, 1.642, 6.061], [1.335, 1.812, 14.385], [7.65, 1.052, 6.071], [3.154, 5.949, 13.344], [9.894, 7.629, 8.576], [3.05, 8.044, 11.81], [5.708, 5.776, 7.029], [1.197, 8.036, 6.3], [7.86, 8.192, 11.271], [0.794, 8.129, 7.898], [0.125, 5.529, 6.746], [5.617, 8.043, 10.261], [8.999, 10.402, 8.326], [2.305, 1.253, 7.665], [7.192, 8.372, 16.791], [0.942, 1.291, 5.319], [7.701, 0.554, 7.623], [5.988, 5.991, 8.617], [3.509, 1.893, 8.571], [9.195, 1.536, 14.459], [1.467, 4.844, 15.901], [7.403, 6.053, 13.491], [0.524, 9.231, 5.448], [6.29, 8.206, 11.692], [3.676, 9.349, 12.596], [8.87, 6.435, 12.755], [8.339, 3.732, 8.394], [0.092, 0.99, 13.698], [3.242, 3.494, 8.581], [4.696, 9.592, 7.137], [5.389, 7.23, 6.367], [7.774, 2.646, 6.018], [4.857, 0.524, 6.436], [4.173, 8.086, 7.045], [8.194, 5.416, 10.498], [3.883, 7.493, 8.539], [3.593, 0.827, 5.452], [8.828, 3.978, 9.962], [0.221, 9.935, 14.215], [8.75, 6.827, 11.126], [1.544, 5.079, 7.406], [6.196, 0.616, 5.538], [5.37, 9.368, 12.405], [7.16, 4.45, 13.659], [9.981, 7.311, 10.194], [0.556, 6.672, 5.68], [9.332, 0.464, 9.785], [1.735, 5.653, 11.209], [10.387, 0.167, 5.805], [2.803, 8.039, 6.184], [2.924, 4.26, 7.176], [8.964, 1.16, 11.182], [10.269, 0.291, 7.416], [4.894, 2.712, 21.286], [8.275, 1.033, 22.032], [5.904, 4.468, 22.951], [3.967, 1.838, 17.341], [1.629, 6.214, 23.928], [0.404, 7.343, 20.149], [1.793, 9.852, 18.638], [9.164, 6.384, 20.399], [6.656, 4.507, 15.743], [3.85, 2.787, 19.16], [3.5, 9.197, 14.176], [7.099, 5.641, 20.181], [9.314, 0.966, 23.706], [9.642, 2.454, 18.879], [2.118, 7.588, 16.041], [5.903, 0.968, 22.958], [8.1, 2.715, 24.052], [2.959, 7.966, 23.889], [6.792, 6.22, 22.333], [4.877, 5.238, 15.393], [8.351, 7.668, 21.868], [1.63, 9.712, 23.931], [3.881, 7.926, 22.062], [6.793, 2.717, 22.333], [8.628, 0.994, 19.971], [8.098, 6.21, 24.048], [7.578, 9.765, 20.517], [5.621, 3.65, 18.654], [0.032, 0.349, 20.311], [8.333, 0.134, 18.13], [9.316, 4.466, 23.693], [8.504, 7.639, 18.928], [7.054, 9.072, 18.678], [2.955, 0.964, 23.879], [10.378, 2.708, 22.99], [6.788, 5.549, 17.591], [6.793, 9.718, 22.336], [8.549, 4.759, 21.865], [4.933, 6.272, 21.35], [8.098, 9.712, 24.059], [10.377, 6.213, 22.992], [10.377, 9.712, 23.001], [5.902, 7.968, 22.96], [0.59, 4.461, 24.766], [3.822, 4.5, 22.06], [3.874, 1.039, 22.058], [7.764, 3.927, 18.818], [5.938, 1.527, 16.972], [0.957, 1.409, 18.768], [5.739, 0.261, 18.665], [9.315, 7.966, 23.701], [8.463, 6.73, 17.003], [2.957, 4.468, 23.878], [3.005, 8.169, 20.145], [2.546, 2.757, 22.089], [2.548, 6.218, 22.128], [5.444, 8.013, 19.231], [3.199, 0.995, 19.998], [5.224, 5.862, 19.2], [2.324, 9.716, 22.041], [0.589, 0.966, 24.775], [1.186, 9.119, 20.415], [4.017, 9.358, 17.132], [7.553, 2.908, 17.029], [9.882, 7.795, 16.141], [1.628, 2.713, 23.926], [0.588, 7.96, 24.773], [4.826, 9.751, 21.41], [4.005, 9.66, 19.048], [3.578, 4.717, 19.907], [7.45, 2.65, 20.35], [9.381, 5.243, 18.674], [0.721, 6.648, 14.354], [8.829, 9.985, 15.874], [6.608, 0.38, 15.525], [7.829, 0.4, 11.988], [2.104, 9.993, 15.947], [6.228, 6.88, 12.675], [1.914, 3.131, 18.531], [10.324, 1.245, 12.1], [7.241, 6.619, 15.001], [6.646, 1.782, 13.378], [0.55, 4.39, 13.118], [4.388, 2.341, 12.601], [1.831, 6.07, 18.004], [8.866, 5.03, 15.926], [5.566, 2.804, 15.352], [3.264, 3.729, 14.505], [0.417, 0.916, 16.956], [4.043, 6.319, 17.702], [10.229, 3.144, 16.041], [4.755, 7.583, 15.643]]}, "structure_after_r2SCAN": {"cell_angstrom": [10.5, 10.5, 30.0], "elements": "O O Si O Si Si Si O O O O Si O O O O O O O Si O Si O Si O Si Si O O Si O Si O O O O O Si O O Si O Si Si O O Si O O O O Si Si O O O Si O Si O O O O O O O O Si O Si Si O O O O O Hf O O Hf Hf Hf O O Hf O O O O O Hf O O Hf Hf Hf Hf O O O O O Hf O Hf O O O Hf O O O O O O O Hf Hf Hf Hf Hf O Hf Hf O O O O O O Hf O O Hf O O O Hf O O Hf O O O Ac Pm O O Pm O O O O Ac O O Ac O O Ac O O Ac Ac", "tags": "10101110010010010110101010010010010000111011101000000100111001110110001011212111111121122221121212111121122121122222111111212111111121111221111111111111111111111111", "positions_angstrom": [[3.726, 1.428, 10.071], [4.858, 1.587, 7.694], [4.92, 6.799, 9.544], [4.294, 5.002, 6.772], [0.969, 4.173, 11.519], [3.121, 1.715, 11.556], [3.031, 6.347, 11.738], [9.667, 4.363, 6.177], [8.791, 8.791, 8.32], [1.981, 2.873, 11.434], [9.619, 6.216, 7.84], [8.195, 3.984, 6.797], [4.24, 5.918, 10.714], [8.882, 0.385, 5.225], [7.023, 5.058, 6.441], [10.365, 4.032, 10.298], [2.601, 3.229, 5.961], [2.753, 0.17, 11.982], [8.261, 2.691, 10.851], [2.325, 1.642, 6.061], [1.255, 1.752, 14.363], [7.65, 1.052, 6.071], [3.082, 5.932, 13.294], [9.894, 7.629, 8.576], [2.95, 8.003, 11.705], [5.708, 5.776, 7.029], [1.197, 8.036, 6.3], [7.79, 8.235, 11.214], [0.794, 8.129, 7.898], [0.125, 5.529, 6.746], [5.576, 8.098, 10.197], [8.999, 10.402, 8.326], [2.305, 1.253, 7.665], [7.035, 8.566, 16.65], [0.942, 1.291, 5.319], [7.701, 0.554, 7.623], [5.988, 5.991, 8.617], [3.509, 1.893, 8.571], [9.089, 1.592, 14.375], [1.322, 4.886, 15.803], [7.301, 6.148, 13.438], [0.524, 9.231, 5.448], [6.212, 8.294, 11.64], [3.508, 9.33, 12.507], [8.779, 6.51, 12.728], [8.339, 3.732, 8.394], [-0.016, 1.006, 13.655], [3.242, 3.494, 8.581], [4.696, 9.592, 7.137], [5.389, 7.23, 6.367], [7.774, 2.646, 6.018], [4.857, 0.524, 6.436], [4.173, 8.086, 7.045], [8.136, 5.431, 10.483], [3.883, 7.493, 8.539], [3.593, 0.827, 5.452], [8.776, 3.99, 9.964], [0.018, 9.943, 14.144], [8.67, 6.864, 11.092], [1.544, 5.079, 7.406], [6.196, 0.616, 5.538], [5.206, 9.397, 12.35], [7.055, 4.558, 13.594], [9.941, 7.323, 10.194], [0.556, 6.672, 5.68], [9.34, 0.494, 9.757], [1.721, 5.598, 11.121], [10.387, 0.167, 5.805], [2.803, 8.039, 6.184], [2.924, 4.26, 7.176], [8.914, 1.154, 11.15], [10.269, 0.291, 7.416], [4.642, 2.873, 21.185], [8.062, 1.205, 21.892], [5.668, 4.641, 22.816], [4.024, 2.249, 17.171], [1.394, 6.387, 23.792], [0.22, 7.486, 20.044], [1.612, 9.95, 18.486], [8.952, 6.606, 20.288], [6.524, 4.602, 15.674], [3.673, 2.962, 18.992], [3.214, 9.186, 14.072], [6.89, 5.991, 20.118], [9.079, 1.138, 23.57], [9.51, 2.564, 18.782], [1.935, 7.638, 16.002], [5.667, 1.14, 22.823], [7.865, 2.888, 23.917], [2.723, 8.139, 23.754], [6.556, 6.393, 22.197], [4.741, 5.291, 15.428], [8.122, 7.89, 21.766], [1.394, 9.884, 23.796], [3.659, 8.104, 21.939], [6.557, 2.89, 22.198], [8.414, 1.183, 19.817], [7.863, 6.383, 23.913], [7.334, 9.961, 20.377], [5.424, 4.03, 18.814], [-0.217, 0.411, 20.134], [7.94, 0.434, 17.925], [9.081, 4.639, 23.557], [8.341, 7.856, 18.793], [6.863, 9.238, 18.535], [2.719, 1.137, 23.743], [10.142, 2.881, 22.854], [6.618, 5.746, 17.521], [6.557, 9.891, 22.201], [8.309, 4.924, 21.737], [4.672, 6.429, 21.237], [7.862, 9.885, 23.923], [10.141, 6.386, 22.857], [10.141, 9.884, 22.865], [5.666, 8.14, 22.824], [0.354, 4.634, 24.63], [3.562, 4.66, 21.911], [3.633, 1.196, 21.911], [7.531, 4.182, 18.763], [5.92, 1.546, 16.803], [0.768, 1.482, 18.627], [5.475, 0.424, 18.546], [9.079, 8.139, 23.566], [8.291, 6.92, 16.853], [2.721, 4.64, 23.742], [2.82, 8.327, 20.041], [2.277, 2.918, 21.959], [2.296, 6.39, 22.012], [5.228, 8.235, 19.036], [2.982, 1.163, 19.819], [4.969, 6.042, 19.108], [2.09, 9.892, 21.911], [0.354, 1.139, 24.639], [1.004, 9.245, 20.263], [3.805, 9.671, 16.897], [7.299, 3.08, 17.077], [9.73, 7.986, 16.056], [1.393, 2.886, 23.79], [0.352, 8.133, 24.637], [4.6, 9.92, 21.31], [3.795, 9.796, 18.834], [3.234, 4.87, 19.794], [7.235, 2.82, 20.237], [9.211, 5.398, 18.675], [0.651, 6.649, 14.228], [8.702, 10.123, 15.779], [6.579, 0.455, 15.317], [7.767, 0.368, 11.905], [1.762, 9.872, 15.847], [6.139, 6.962, 12.611], [1.738, 3.184, 18.281], [10.27, 1.261, 12.055], [7.103, 6.727, 14.936], [6.563, 1.901, 13.181], [0.461, 4.361, 13.032], [4.2, 2.27, 12.616], [1.561, 6.075, 17.956], [8.722, 5.146, 15.913], [5.586, 2.861, 15.188], [3.184, 3.66, 14.564], [0.147, 0.883, 16.862], [3.799, 6.51, 17.652], [10.086, 3.224, 15.953], [4.591, 7.681, 15.578]]}, "notes_on_the_results": {"known_limit": "Where our DFT code holds a lanthanide's 4f shell in the core, it uses pslibrary's PAW files with an added f projector. That projector was set by agreement with VASP, so a repeat in VASP isn't wholly independent. "}, "run_times": ["melt and quench of 2 cells with the learned potential PET-MAD, 64 runs (164 atoms): 2,032 to 6,404 s each on 4 vCPUs (AMD EPYC, Intel Xeon).", "r²SCAN relaxation in our DFT code, 127 runs (164 atoms): 385 to 2,608 s each on 16 vCPUs (AMD EPYC, Intel Xeon).", "HSE06 single point in our DFT code, 4 runs (164 atoms): 927 to 1,540 s each on 16 vCPUs (AMD EPYC)."]}